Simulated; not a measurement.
{"formula": "VO(H2PO2)2·H2O", "space_group": "C2/c", "property": "effective masses", "method": {"name": "r²SCAN+U+rVV10 without spin–orbit coupling or phonons, as the bare bands' conductivity masses, averaged over each edge's carriers at 300 K", "program": "The DFT code and BoltzTraP2 26.3.1"}, "notes": ["A carrier's mass is the harmonic mean over directions.", "The distance to the next band is the least at one k-point, among the states within 0.1 eV of the edge.", "A density-of-states mass is that of one band with both spins which would hold as many carriers.", "The moments are held in their order, which a real crystal may have lost at 300 K. Another order, even of nearly the same energy, can halve or double a heavy mass.", "Values are capped at 50 mₑ. A heavier mass is only rough, and the interpolation's noise can make it far too light.", "These masses can depend strongly on the U, and with the same U two codes differed by a quarter in one of our tests. Real carriers in such a crystal may hop as small polarons, which are left out.", "Coordinates of k are in the reciprocal axes of the conventional cell.", "The remaining notes are on the crystal's structure and ground state.", "r²SCAN+U+rVV10 can choose the wrong magnetic order, or give one to a crystal that really has none.", "A U can give moments to a compound with one d electron that really has none, as it does the metal SrVO₃, and VO₂, whose ions really pair."], "caution": "Some of these results are doubtful; see the notes after them.", "values": {"electron_mass_mₑ": 14, "electron_masses_by_direction_mₑ": {"normal to the bc plane": 6.5, "along c": 29, "along b": 39}, "electron_density_of_states_mass_mₑ": 9.7, "effective_density_of_conduction_states_at_300_K_per_cm3": 7.5e+20, "conduction_bottom_at": "zone-boundary point k = (1, 0, 0)", "distance_to_the_next_conduction_band_of_its_spin_eV": 0.0, "distance_to_the_conduction_bottom_of_the_other_spin_eV": 0.75, "hole_mass_mₑ": 19, "hole_masses_by_direction_mₑ": {"at 6° from the normal to the bc plane": 7.3, "at 6° from c": "over 50", "along b": "over 50"}, "hole_density_of_states_mass_mₑ": 11, "effective_density_of_valence_states_at_300_K_per_cm3": 8.6e+20, "valence_top_at": "zone-boundary point k = (1, 0, 0)", "distance_to_the_next_valence_band_of_its_spin_eV": 0.0, "distance_to_the_valence_top_of_the_other_spin_eV": 1.54}, "structure": {"cell": {"a": 12.005, "b": 7.858, "c": 7.445, "beta": 122.11}, "sites": [["V", "4e", 0, 0.2421, 0.25], ["H", "8f", 0.0323, 0.1112, 0.8758], ["H", "8f", 0.1831, 0.3538, 0.8484], ["H", "8f", 0.2122, 0.491, 0.6134], ["P", "8f", 0.2312, 0.3339, 0.7142], ["O", "4e", 0, 0.4451, 0.25], ["O", "4e", 0, 0.9595, 0.25], ["O", "8f", 0.1226, 0.2074, 0.143], ["O", "8f", 0.1504, 0.1989, 0.5478]], "relaxed_in": "r²SCAN+U+rVV10 (U = 1 eV on V)", "starting_structure": "a calculated one from the Alexandria database"}, "ground_state": {"method": "r²SCAN+U+rVV10", "program": "dft", "energy_above_hull_meV_per_atom": 106, "magnetic_order": "ferromagnetic", "kind_of_order_is_decided_in_this_method": false}, "notes_on_the_results": {"notes": ["Holes, whose edge lies at the zone-boundary point k = (1, 0, 0): 7.26 mₑ at 6° from the normal to the bc plane, 92 at 6° from c and 110 along b, with a harmonic mean of 19.1. Their density-of-states mass, that of one band with both spins which would hold as many carriers as all their valleys do, is 10.6 mₑ. At the edge's own wavevector, the next band of its spin lies 0.20 eV lower. Among the states within 0.1 eV of the edge, that vertical distance falls to zero. The other spin's edge lies about 1.54 eV lower.", "The remaining notes are on the crystal's structure and ground state.", "The magnetic order is undecided, since the lowest states are too close to rank with confidence."], "on_the_method": {"known_error": "We have no test on magnets or on bands as narrow as its electrons' and holes', whose masses depend strongly on the functional and the U, and whose real carriers often hop as small polarons."}}, "run_times": {"this_property": ["r²SCAN+U+rVV10 single point with band energies, 5 runs (30 atoms, 192 k-points, spin-polarised): from 31 s (bands at 57 k-points) to 93 s (bands at 320 k-points) on 16 vCPUs (Intel Xeon), summing to 4.7 min.", "BoltzTraP2, band interpolation and Boltzmann transport (30 atoms, 6 bands, 382 irreducible k-points): 6 s on 4 vCPUs (Intel Xeon).", "Together these used 75 vCPU-minutes."]}}